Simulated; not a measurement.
{"formula": "Cs2PdBrCl5", "space_group": "I4mm", "property": "Bader charges", "method": {"name": "r²SCAN+rVV10, with Bader's analysis of the density", "program": "our DFT code", "known_error": "In our tests on over 100 crystals, our DFT code's and VASP's mean charges of an element differed by 0.01 e in the median, and by about 0.3 e at most, in perchlorates, where our DFT code's match a calculation with all the electrons."}, "notes": ["A Bader charge is not an oxidation state: in a salt it's usually smaller, and in an alloy it also counts how the atoms share the space.", "Our own script averages the atoms' charges, and gives any maximum of the density on a bond between two like atoms of a non-metal or metalloid to those atoms.", "The remaining notes are on the crystal's structure and ground state.", "In our tests on compounds of Rh, Ir, Pd, Pt or Au with oxygen or a halogen, the gap in r²SCAN+rVV10 was typically 30 to 50% narrower than HSE06's, which may itself be too wide."], "values": {"mean_charges_e": {"Cs": 0.87, "Pd": 0.99, "Br": -0.35, "Cl": -0.47}, "mean_basin_volumes_Å3": {"Cs": 34.8, "Pd": 12.8, "Br": 33.3, "Cl": 29.6}}, "structure": {"cell": {"a": 7.291, "c": 9.972}, "sites": [["Cs", "4b", 0, 0.5, 0], ["Pd", "2a", 0, 0, 0.2502], ["Br", "2a", 0, 0, 0.0023], ["Cl", "2a", 0, 0, 0.4862], ["Cl", "8c", 0.2266, 0.2266, 0.2499]], "relaxed_in": "r²SCAN+rVV10", "starting_structure": "a calculated one from the Alexandria database"}, "ground_state": {"method": "r²SCAN+rVV10", "program": "our DFT code", "energy_above_hull_meV_per_atom": 2, "magnetic_order": "none"}, "run_times": {"this_property": ["Our DFT code, r²SCAN+rVV10 single point with Bader charges (9 atoms, 144 k-points): 22 s on 4 vCPUs (Intel Xeon)."]}}